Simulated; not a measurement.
{"material": "amorphous In₈₀Zn₂₀ oxide", "nominal_atomic_percent": {"In": 33.33, "O": 58.33, "Zn": 8.33}, "how_its_cells_were_made": "The learned potential PET-MAD-S 1.6 cooled 6 melts of about 102 atoms (starting temperature 3200 to 3900 K) at 71 to 210 K/ps, with its pressure corrected to DFT's, to 45% of their starting temperature, and then to 300 K in a few ps. VASP, in r²SCAN+rVV10 without spin, then relaxed each glass's atoms and volume at 0 K. Springs kept the hot anions from pairing. So fast a quench leaves more disorder than a real glass has, and the composition may really crystallise or unmix.", "cell": "Number 6 of 6. One cell's values scatter about the glass's.", "atoms_in_the_cell": {"In": 34, "O": 60, "Zn": 9}, "structure": {"method": "A learned potential's quench, last relaxed in r²SCAN+rVV10 by our DFT code.", "cubic_cell_side_angstrom": 10.992, "positions_angstrom": {"In": [[2.68, 10.74, 1.86], [9.51, 3.99, 7.63], [7.32, 7.75, 9.91], [3.66, 5.95, 2.16], [6.41, 5.62, 7.56], [8.16, 1.92, 2.35], [0.57, 1.11, 3.88], [2.56, 8.37, 7.42], [5.82, 10.88, 3.79], [3.35, 5.5, 6.33], [5.74, 2.52, 6.58], [1.24, 7.47, 0.84], [7.35, 10.39, 0.66], [9.1, 7.34, 2.4], [2.18, 10.67, 9.78], [8.77, 1.7, 5.55], [10.46, 3.91, 1.78], [7.08, 4.82, 1.59], [4.18, 8.05, 10.33], [10.41, 1.41, 10.16], [7.95, 10.57, 8.13], [9.8, 5.9, 10.17], [2.44, 2.82, 0.89], [8.65, 9.64, 4.57], [10.43, 9.06, 9.41], [7.3, 3.04, 9.73], [3.56, 3.01, 4.07], [4.76, 4.94, 10.28], [1.72, 5.4, 9.32], [0.58, 6.2, 4.42], [9.34, 7.32, 6.57], [3.17, 8.41, 4.2], [0.37, 0.5, 7.08], [8.38, 4.87, 4.55]], "O": [[10.51, 2.5, 6.53], [10.03, 2.49, 3.43], [3.71, 9.55, 8.94], [4.67, 4.05, 5.53], [8.72, 9.26, 6.62], [8.25, 6.48, 0.48], [7.88, 3.54, 6.13], [5.64, 6.64, 9.33], [2.36, 1.73, 2.83], [1.07, 9.64, 7.95], [2.64, 9.12, 0.47], [6.45, 9.15, 4.88], [0.87, 10.35, 2.82], [0.45, 2.42, 0.7], [3.68, 3.93, 2.17], [9.15, 7.41, 8.7], [1.38, 1.39, 8.84], [3.02, 3.78, 10.09], [8.59, 3.52, 0.8], [5.91, 8.76, 0.34], [2.07, 7.22, 5.63], [0.64, 7.33, 9.77], [7.18, 0.99, 6.81], [4.24, 1.3, 7.7], [9.11, 0.59, 1.0], [5.48, 6.02, 1.07], [7.37, 6.36, 3.19], [0.36, 10.54, 10.74], [5.89, 3.41, 0.22], [2.25, 4.11, 7.47], [3.08, 6.59, 8.27], [3.08, 6.37, 0.09], [7.77, 9.1, 2.43], [9.92, 10.99, 8.51], [7.27, 3.57, 3.28], [7.6, 6.31, 5.97], [3.37, 0.97, 0.23], [6.28, 9.31, 8.29], [1.96, 4.49, 4.67], [0.38, 5.44, 0.69], [10.88, 4.54, 9.08], [9.01, 2.35, 8.98], [4.72, 7.23, 3.42], [8.03, 4.97, 8.87], [4.81, 1.4, 4.86], [1.94, 7.08, 2.87], [5.05, 6.85, 6.37], [8.41, 9.52, 10.09], [3.68, 9.5, 6.01], [6.24, 0.79, 1.86], [6.46, 0.82, 9.97], [10.0, 5.41, 3.2], [10.23, 0.12, 5.25], [4.03, 9.98, 3.17], [10.27, 5.49, 6.08], [5.62, 3.83, 8.36], [10.38, 8.34, 1.17], [1.83, 1.36, 5.66], [9.89, 7.87, 4.41], [7.85, 0.57, 4.02]], "Zn": [[6.23, 7.1, 4.72], [10.46, 10.24, 1.49], [2.92, 2.57, 8.46], [1.15, 3.37, 6.06], [5.23, 1.55, 0.38], [3.51, 0.45, 6.04], [6.15, 7.81, 2.08], [5.56, 8.85, 6.59], [5.17, 10.92, 8.75]]}}, "density": {"method": "The volume that VASP's r²SCAN+rVV10 gave after the learned potential's quench.", "known_error": "It was 4% from the measured density (root mean square) in 45 oxide glasses and dense films.", "g_per_cm3": 6.82}, "thermal_conductivity": {"method": "Calculated by the harmonic theory of Allen and Feldman, in r²SCAN+rVV10 without spin, by our plane-wave PAW DFT code. That relaxed the cell's atoms again at its volume, to 0.003 eV/Å, and found its force constants by perturbation theory, at 500 eV and Γ. They were interpolated to 4×4×4 wavevectors, with the long-ranged forces of the Born charges. A mode's diffusivity sums its couplings to the others by the heat flux, and we gave that sum's delta function a Gaussian's standard deviation of 0.96 meV, which is four spacings of the lower half of the modes. The modes have Bose–Einstein statistics, and the structure is frozen at every temperature. Anharmonicity, the long free paths of sound waves, any electrons' heat and a film's interfaces are left out.", "known_error": "It usually reads low, and it failed its check on films. For about 55 bulk oxide glasses at room temperature, it gave a median 0.8 of the measured value, and 0.65 to 1.1 for eight in ten. About a quarter of those were measured as diffusivities, which we multiplied by our own heat capacities. For 19 oxide and nitride films the median was 0.8 too, but that range was 0.5 to 1.6, and it predicted the changes between one laboratory's films no better than assuming none. In–Zn and In–Ga–Zn oxides read 0.45 to 0.75, and no oxide of Hf or Zr could be checked. Other temperatures are nearly unchecked, and the cold values can be much lower still, as Si₃N₄'s was at 100 K.", "at_300_k_w_per_m_k": 0.836, "along_x_y_and_z_at_300_k_w_per_m_k": [0.811, 0.866, 0.83], "by_temperature_w_per_m_k": {"100 K": 0.467, "150 K": 0.616, "200 K": 0.719, "250 K": 0.789, "300 K": 0.836, "400 K": 0.891, "500 K": 0.92, "600 K": 0.937}}, "dielectric_response": {"method": "Perturbation theory in r²SCAN+rVV10 by our DFT code, on a shifted 2×2×2 mesh, with the ions' part from the harmonic modes at Γ. One soft mode can dominate that part in a cell.", "known_error": "These weren't themselves checked against measurements. In 356 oxide cells both constants were a median 2% above those of a method in VASP, whose static constant erred by about 25% against measured oxides. That one was 1.6 to 1.8 times too high for five of nine films with much La or Zr, and only 0.4 to 0.6 of the four highest measured constants, those of Nb₂O₅, SrTa₂O₆, LaLuO₃ and a bismuth borate.", "electronic_dielectric_constant": 4.61, "static_dielectric_constant": 14.5, "mean_born_charges_e": {"In": 3.26, "O": -2.17, "Zn": 2.16}}, "notes_on_the_results": {"remarks": ["1 of the 6 melts showed Bragg peaks at first, and ended amorphous only when cooled again, faster."]}, "run_times": ["r²SCAN+rVV10 relaxation, perturbation theory with a field and Allen–Feldman sums in our DFT code (103 atoms): 700 s on 16 vCPUs (AMD EPYC)."]}